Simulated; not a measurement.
{"step": "AlH(N(CH3)2)2* → AlH(N(CH3)2)* + N(CH3)2*", "face": "θ-CuAl₂(101)", "about": "Part of a network of reactions for the thermal atomic layer deposition of CuAl2 on itself. The slab was cut from the crystal at rev-vdW-DF2's lattice (a = 6.044, c = 4.870 Å), and is 6.3 Å thick, with its lowest 42% of atoms held and Al and Cu outermost. In rev-vdW-DF2 its surface energy is 20% above that of the lowest face that was tried, (001), at chemical potentials midway between those of the film's equilibria with its two neighbouring solids. In rev-vdW-DF2's tests of this slab with Cl, CO and an adatom, a finer k-mesh than the energies' moved an energy of adsorption by up to 0.03 eV (2.5%), a wider cell (where the site was the same) by 0.01 eV (1.1%), and more held layers by 0.11 eV (10.4%), where the percentages are of those energies' mean size. By rev-vdW-DF2's static energies this ending would take up more Al even at the film's Al-poor limit, so a lone fragment here binds to a face that would probably be partly covered. The film is taken to be this form of the crystal, though it may grow in another, or be amorphous.", "method": "Plane-wave PAW DFT in our DFT code. rev-vdW-DF2 made the structures and vibrations, from starts that learned potentials proposed, and r²SCAN+rVV10, optB88-vdW and RPBE are single points on those structures. optB88-vdW is close kin to rev-vdW-DF2, so their agreement shows little, and RPBE has no dispersion, so it binds large fragments too weakly. A star marks what is adsorbed. Each fragment is alone in its cell on a clean face, where a film that grows is crowded and rough. Energies are electronic, with no zero-point energy unless they say so. The slab is Al48Cu24, with its lowest 30 atoms held, in a cell of 1.41 nm² by 22.5 Å, with a dipole correction. Its k-mesh is 2×2 shifted for structures and 3×3 shifted for energies, which are extrapolated from a Gaussian smearing of 0.2 eV. Each energy had a search for lower electronic states. rev-vdW-DF2's also tested for a magnet, and the other methods have spin only where it found one. Wavenumbers are with the slab held still, so by the reduced mass the stretch of a bond to one of its atoms is too low, by up to about half where that atom is much the lighter. Reactants and products are each at their lowest found, and apart, from runs that aren't among those timed here. Free molecules and solids were relaxed in rev-vdW-DF2 too, in cells and meshes of their own, and each method has one cutoff for them and the slab. Atoms count as bonded within 1.22 times the sum of their covalent radii plus 0.1 Å, and hollows of different stacking aren't told apart.", "search": "The learned potential PET-MAD began 18 scans and 40 guesses with the bonds half made, and refined the lowest, which it also tried at 24 other places. Another learned potential climbed from 32 copies of the lowest tops. DFT tried 4 of the lowest paths, and a lower one may exist. Moves between sites and conformers are taken to be faster than the step. One calculator jumped between all these structures, which is the likely cause of any warning on its trajectory's energy.", "known_errors": ["Against 15 barriers of small molecules on Ru, Rh, Ir and NiAl, derived from measurements (three are those of functionals that match molecular beams, one of them RPBE), the mean absolute error was 0.41 eV (46% of the mean size) in rev-vdW-DF2, 0.50 (55%) in r²SCAN+rVV10, 0.35 (39%) in optB88-vdW and 0.16 (18%) in RPBE. On average rev-vdW-DF2 put the 7 from the gas 0.56 eV (77%) too low, the 5 splittings on the surface 0.29 eV (31%) too low and the 3 recombinations 0.28 eV (22%) too high. In rev-vdW-DF2, 29 differences between them of over 0.2 eV (0.87 on average) were 58% off, and 86% had the right sign. So rev-vdW-DF2 missed our pass mark (0.2 eV and 25%, with differences under 50% off and 85% right in sign). RPBE met it. Trends between faces are barely tested. No measured case had a halogen, a precursor or a large ligand, or was on Mo or a silicide.", "In all 26 whole reactions that were checked against tabulated enthalpies (of metal halides, carbonyls and RuO₄), all four methods put the way from the gaseous precursor to the film too far uphill, by a mean 1.6 to 1.9 eV a molecule (47% to 57% of the mean size). Their spread doesn't show this error, and how it's shared among the steps is unknown.", "A random 162 steps were searched again on PET-MAD alone, about three times as hard and from another seed. In rev-vdW-DF2 its top was over 0.1 eV lower (about 14% of a typical barrier) in 24, and that much higher in 11. Only 10 of the lower ones were converged saddles that lead to the products, and those were at most 0.5 eV lower.", "As a test of the program alone, VASP made r²SCAN+rVV10 single points on the same structures for 1099 steps of smaller fragments without spin. Its barriers differed from our DFT code's by a mean 0.004 eV (0.6% of their mean size), and by at most 0.03."], "outcome": "The top is a saddle that was converged on DFT's forces, with a negative curvature along its mode. DFT relaxations from its two sides gave the structures before and after it. Those could stop at 0.05 eV/Å, so either may be a shelf and no true minimum.", "top_above_the_reactants_eV": {"rev-vdW-DF2": 0.56, "r²SCAN+rVV10": 0.54, "optB88-vdW": 0.59, "RPBE": 0.42, "range": "0.17 eV, 32% of their mean size (0.05 eV without RPBE)"}, "top_above_the_free_molecule_eV": {"rev-vdW-DF2": -1.78, "r²SCAN+rVV10": -2.16, "optB88-vdW": -1.81, "RPBE": -0.45, "range": "1.71 eV, 110% of their mean size (0.38 eV without RPBE)", "signs": "agree"}, "reaction_energy_eV": {"rev-vdW-DF2": 0.11, "r²SCAN+rVV10": 0.02, "optB88-vdW": 0.19, "RPBE": -0.01, "range": "0.20 eV, of values near zero (0.17 eV without RPBE)", "signs": "too near zero to tell"}, "rates": {"about": "By transition-state theory, at kT/h over the highest in free energy of the top and the two sides, with no tunnelling, diffusion or count of equivalent paths. Where two fragments meet, a constant is per site, and is to be multiplied by both coverages. The adsorbate's atoms vibrate harmonically on a rigid slab, with imaginary modes and those under 50 cm⁻¹ raised to that, which understates the entropy of what is loosely bound.", "°C": [200, 300, 400], "forward": {"rev-vdW-DF2_zero_point_change_to_the_top_eV": -0.07, "rev-vdW-DF2_prefactor_over_the_top_at_300_°C_per_s": "5.9e+13", "log10_rate_constant_per_s": {"rev-vdW-DF2": [8.4, 9.4, 10.1], "r²SCAN+rVV10": [8.7, 9.6, 10.3], "optB88-vdW": [8.1, 9.1, 9.9], "RPBE": [9.9, 10.7, 11.2], "range": [1.8, 1.6, 1.3], "range_without_RPBE": [0.6, 0.5, 0.4]}}, "backward": {"rev-vdW-DF2_zero_point_change_to_the_top_eV": -0.03, "rev-vdW-DF2_prefactor_over_the_top_at_300_°C_per_s": "1.9e+13", "log10_rate_constant_per_s": {"rev-vdW-DF2": [8.8, 9.6, 10.2], "r²SCAN+rVV10": [8.1, 9.0, 9.7], "optB88-vdW": [9.3, 10.1, 10.6], "RPBE": [9.0, 9.8, 10.3], "range": [1.2, 1.1, 0.9], "range_without_RPBE": [1.2, 1.1, 0.9]}}, "from_the_gas": {"about": "Of an ideal gas that is trapped at every collision, and then either leaves or takes this step, on 15 sites a nm².", "collisions_per_site_and_s_at_10_Pa": [7500.0, 6800.0, 6300.0], "log10_chance_per_collision": {"rev-vdW-DF2": [0.0, 0.0, 0.0], "r²SCAN+rVV10": [0.0, 0.0, 0.0], "optB88-vdW": [0.0, 0.0, 0.0], "RPBE": [-1.3, -1.9, -2.4], "range": [1.3, 1.9, 2.4], "range_without_RPBE": [0.0, 0.0, 0.0]}}}, "in_rev-vdW-DF2": {"apart": {"AlH(N(CH3)2)2*": "Al to 2 Al and 1 Cu; N to 1 Al (×2)", "AlH(N(CH3)2)*": "Al to 1 Al and 1 Cu; N to 1 Al", "N(CH3)2*": "N to 1 Al and 1 Cu"}, "along_the_path": {"before": {"eV_against_the_top_on_the_structures_mesh": -0.41, "parting_Al1–N15_Å": 2.02, "bonded": "Al to 3 Al and 1 Cu; N to 1 Al (×2)"}, "top": {"eV_against_the_top_on_the_structures_mesh": 0.0, "parting_Al1–N15_Å": 2.97, "bonded": "Al to 3 Al and 1 Cu; N to 1 Al (×2)"}, "after": {"eV_against_the_top_on_the_structures_mesh": -0.3, "parting_Al1–N15_Å": 3.99, "bonded": "Al to 2 Al and 1 Cu; N to 1 Al; N to 1 Al and 1 Cu"}}, "at_the_top": {"bonds_to_the_slab_Å": {"Al1–Cu(s)": [2.36], "Al1–Al(s)": [2.86, 3.04, 3.14], "N6–Al(s)": [1.99], "N15–Al(s)": [1.84]}, "own_bonds_Å": {"Al1–N6": 1.99, "C2–N6": 1.49, "N6–C7": 1.48, "C11–N15": 1.46, "N15–C16": 1.46, "Al1–H20": 1.6}, "bader_charge_e": -0.63, "bader_charges_e": {"Al1": 1.72, "C2": 0.27, "N6": -1.5, "C7": 0.28, "C11": 0.33, "N15": -1.39, "C16": 0.33}, "work_function_eV": {"clean": 4.6, "with_it": 4.0}, "d_band_centre_of_the_bonded_atoms_when_clean_eV": -3.3, "largest_move_of_a_slab_atom_Å": 0.16, "wavenumbers_cm-1": "95i 60 70 75 88 110 157 165 189 207 208 232 240 246 257 273 282 303 372 452 478 504 662 866 936 1015 1044 1067 1071 1086 1111 1139 1140 1204 1231 1382 1387 1408 1409 1414 1423 1424 1436 1439 1440 1453 1457 1818 2859 2863 2897 2898 2901 2907 2957 2959 2963 2964 2978 2981", "structure_Å": "Al1 0.00 0.00 1.67; C2 -2.57 0.69 2.72; H3 -2.21 0.49 3.74; H4 -3.44 1.36 2.78; H5 -2.90 -0.26 2.26; N6 -1.49 1.30 1.90; C7 -1.05 2.56 2.55; H8 -0.23 3.02 1.97; H9 -1.88 3.29 2.60; H10 -0.68 2.36 3.57; C11 2.58 -2.40 2.36; H12 3.24 -1.83 1.68; H13 3.11 -3.32 2.65; H14 2.44 -1.78 3.27; N15 1.30 -2.67 1.73; C16 0.40 -3.39 2.63; H17 0.80 -4.39 2.90; H18 -0.58 -3.54 2.16; H19 0.25 -2.82 3.57; H20 0.66 -0.11 3.12; Al(s) 1.29 0.91 -0.71; Cu(s) -0.72 -0.72 -0.46; Al(s) 0.91 -2.47 -0.06; Al(s) -2.07 1.50 0.01"}}, "notes": ["No barrier was sought between the gas and its adsorbed state."], "run_times": ["a search for a fragment's poses with the learned potential PET-MAD (92 atoms): 804 s on 16 vCPUs (AMD EPYC).", "a search for a step's saddles with the learned potential PET-MAD (92 atoms): 1,132 s on 16 vCPUs (Intel Xeon).", "rev-vdW-DF2 search for a saddle and its ends in our DFT code, with the learned potential PET-MAD choosing the steps, 2 runs (92 atoms): 350 to 893 s each on 16 vCPUs (AMD EPYC, Intel Xeon).", "rev-vdW-DF2 relaxation of a slab in our DFT code (72 atoms): 53 s on 16 vCPUs (Intel Xeon).", "rev-vdW-DF2 single point on a slab in our DFT code, with a search for lower electronic states, 3 runs (72 to 92 atoms): 18 to 291 s each on 16 vCPUs (AMD EPYC, Intel Xeon).", "r²SCAN+rVV10 single point on a slab in our DFT code, with a search for lower electronic states, 2 runs (72 to 92 atoms): 152 to 173 s each on 16 vCPUs (AMD EPYC, Intel Xeon).", "optB88-vdW single point on a slab in our DFT code, with a search for lower electronic states, 2 runs (72 to 92 atoms): 28 to 39 s each on 16 vCPUs (AMD EPYC).", "RPBE single point on a slab in our DFT code, with a search for lower electronic states, 2 runs (72 to 92 atoms): 21 to 67 s each on 16 vCPUs (AMD EPYC, Intel Xeon).", "searches for saddles and their ends with a learned potential, and not DFT (92 atoms): 17 s on one shared H100.", "rev-vdW-DF2 force constants of an adsorbate by finite differences in our DFT code, 4 runs (92 atoms): 427 to 1,335 s each on 16 vCPUs (AMD EPYC, Intel Xeon)."]}